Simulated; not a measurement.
{"formula": "Ni5Cu2Sb", "space_group": "I4/mmm", "property": "optical response and colour of a metal", "method": {"name": "r²SCAN", "program": "dft", "known_error": "In our tests on 21 metals, its reflectance near 633 nm missed the measured one by 4 percentage points in the median, but by 19 to 28 in copper, TiN and AuAl₂, and in an earlier test by 38 in VN."}, "notes": ["The spectrum is that of independent particles, without local fields or spin–orbit coupling. The free electrons' damping isn't calculated, but taken as 0.1 eV. The transitions between bands are smeared by 0.1 eV, and their lifetimes, which would smooth peaks and dips, are left out.", "A reflectance is a flat surface's at normal incidence, and the colour is that of its mirror reflection in daylight. They and ε are means over polarisations. The film is free-standing and has that mean ε, and the sunlight is AM1.5G. The sphere is far smaller than the wavelength, and a value for a range is a mean over photon energy.", "r²SCAN puts the filled d bands of Cu too high, so any transitions from them begin too low, in a true metal by some tenths of an eV.", "The lowest plasmon is taken as the first energy at which ε₁ rises through zero with an ε₂ under 2, or under 5 if that zero is sharp. The strongest peak of energy loss can lie far higher. Over 8 eV ε₁ often grazes zero, so the plasmon can be many eV wide, and another zero could have counted. Its energy hasn't been tested against measurement."], "values": {"unscreened_plasma_energy_of_free_electrons_eV": 3.9, "least_unscreened_plasma_energy_over_polarisations_eV": 3.73, "polarisation_of_plasmon_and_onset": "along c", "lowest_plasmon_eV": 16.01, "interband_onset_eV": null, "reflectance_percent": {"450 nm": 53, "550 nm": 61, "633 nm": 65, "650 nm": 66}, "permittivity_at_633_nm": {"ε1": -10, "ε2": 20}, "interband_ε2": {"0.5 eV": 72, "0.75 eV": 69, "1 eV": 47, "1.25 eV": 39, "1.5 eV": 31, "2 eV": 19, "3 eV": 9.8, "5 eV": 7.4}, "plasmonic_quality_−ε1/ε2_at_633_nm": 0.5, "colour_CIELAB": {"L*": 83, "a*": 0, "b*": 8, "C*": 8}, "sunlight_absorbed_by_an_opaque_piece_percent": 36, "daylight_through_a_10_nm_film_percent": 26, "width_of_hyperbolic_range_eV": 0.0, "absorption_of_a_small_sphere_in_water_um2_per_um3": {"400 to 700 nm": 20, "700 to 1350 nm": 4.0}, "mean_interband_ε2_from_800_to_2500_nm": 51}, "structure": {"cell": {"a": 3.718, "c": 13.535}, "sites": [["Ni", "2a", 0, 0, 0], ["Ni", "8g", 0, 0.5, 0.1307], ["Cu", "4e", 0, 0, 0.2484], ["Sb", "2b", 0, 0, 0.5]], "relaxed_in": "r²SCAN", "starting_structure": "a calculated one from the Alexandria database"}, "ground_state": {"method": "r²SCAN", "program": "dft", "energy_above_hull_meV_per_atom": 41, "magnetic_order": "none"}, "notes_on_the_results": {"notes": ["The free electrons' plasma energy is 3.90 eV (3.7 across c and 4.2 along c). The plasmon is given for light polarised along c, where the crystal conducts best. That polarisation's ε₁ first rises through zero at 3.80 eV, but with an ε₂ of 6.4 that is too damped to count as a plasmon. The lowest zero that is sharp, or has little loss, is the plasmon at 16.01 eV.", "Up to 8 eV, the mean ε₂ of the transitions between bands has local peaks of 73 at 0.6 eV and 9.9 at 5.6 eV. For light polarised along c, the ε₂ of the transitions between bands is already over 1 at 0.3 eV, the lowest energy that is looked at, so no onset is given. A clear window, in which it stays under 1 just above the plasmon, is looked for only where the plasmon lies under 5 eV.", "The absorption of a small sphere of it in water has no strong, clear peak between 0.5 and 5 eV, but rises to 49 μm² per μm³ by 5 eV. The sphere's plasmon needs ε₁ near −3.5 and a small ε₂.", "From 3.80 eV to 4.20 eV, ε₁ is negative for one polarisation and positive for another, and that is the widest of several such stretches. But to count as hyperbolic it has to be larger in size than ε₂ in both, and no such range is 0.05 eV wide. Within that stretch it comes nearest at 3.89 eV, where ε is −0.58 + 7.3i across c and 0.51 + 6.4i along c."]}, "run_times": {"this_property": ["r²SCAN single point with independent-particle optics (8 atoms, 800 k-points, 400-point k-mesh for the optics, 130 bands, k·p interpolation between the k-points): 1.7 min on 4 vCPUs (AMD EPYC)."]}}